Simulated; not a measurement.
{"formula": "BaAl4O7", "space_group": "Pnma", "property": "point defect", "of": {"defect": "interstitial H"}, "method": {"name": "r²SCAN supercell at one k-point, searched from several starting structures in PBEsol, relaxed in VASP, given its energies by single points in our DFT code, corrected for its size, and set against HSE06's band edges", "program": "VASP 6.6.1 for the supercells' structures, with our DFT code for their energies, our DFT code for the band edges and the permittivity, and pydefect 0.10.1 for the correction", "known_error": "Hydrogen's levels were 0.07 eV from measured ones on average in eight semiconductors, though in wide gaps it came out deep where a shallow state is also seen; formation energies were 0.5 eV off for Schottky and Frenkel pairs, nearly all in halides, and a like calculation of neutral oxygen vacancies was 0.8 eV off. All those tests but the oxygen vacancies' had VASP's energies for the supercells, and not our DFT code's. The cells weren't relaxed again in our DFT code, which would usually change the energies only slightly."}, "notes": ["Charges from +1 to −1 were calculated, in a supercell of 96 atoms whose images lie 9.8 Å apart. There, at one mean-value k-point, away from Γ, VASP relaxed eleven defect structures with PBEsol, and then, with r²SCAN, the best at each charge that the defect held. A relaxation stops, often at its first step in the second functional, once it is predicted to gain under 4 meV more in the first or 8 meV in the second, and that gain is counted. One that runs out of steps may have up to 50 meV left. The size correction (after Kumagai and Oba) uses a static permittivity of 8.6 to 16.8 by axis.", "Only its likeliest places were calculated, so a lower one may have been missed. Only the nearest neighbours are listed, so longer bonds may be left out. HSE06 often makes so wide a gap too narrow, by a few tenths of an eV or, in the widest, by over 2 eV, so levels may lie further from one edge or both than is given, and one just inside the true gap may be missed. The edges' error also passes into the formation energies of charged states, and of those with a shallow or localised carrier.", "The remaining notes are on the crystal's structure and ground state.", "The gap in r²SCAN is typically 20 to 30% too narrow, by our tests."], "caution": "Some of these results are doubtful; see the notes after them.", "structure": {"cell": {"a": 10.264, "b": 12.891, "c": 4.898}, "sites": [["Ba", "4c", 0.1664, 0.25, 0.2266], ["Al", "8d", 0.0922, 0.6319, 0.2937], ["Al", "8d", 0.1569, 0.0016, 0.7997], ["O", "4c", 0.3384, 0.25, 0.7082], ["O", "8d", 0.0693, 0.1162, 0.8024], ["O", "8d", 0.1097, 0.6134, 0.6454], ["O", "8d", 0.1899, 0.5312, 0.1453]], "relaxed_in": "r²SCAN", "starting_structure": "a calculated one from the Materials Project"}, "values": {"host_band_gap_eV": 6.03, "stable_charges": [1, -1], "further_charges_may_be_stable": true, "transition_levels": [{"charges": "+1/-1", "above_valence_band_eV": 4.24, "below_conduction_band_eV": 1.79}], "formation_energy_with_fermi_level_at_valence_band_top_eV": {"+1": -2.41, "-1": 6.08}, "formation_energy_with_fermi_level_in_mid_gap_eV": 0.61, "growth_for_these_energies": {"favours_the_defect": "most", "chemical_potentials_from_elements_at_0_K_eV": {"H": -0.71}, "in_equilibrium_with": ["H₂ gas at 1000 K and 1 bar"]}}, "ground_state": {"method": "r²SCAN", "program": "our DFT code", "energy_above_hull_meV_per_atom": 40, "magnetic_order": "none"}, "notes_on_the_results": {"notes": ["Aligned by the mean electrostatic potential, HSE06's valence-band top lies 0.82 eV below r²SCAN's, and its conduction-band bottom 0.17 eV above r²SCAN's, whose gap is 5.05 eV with the supercell's settings. Unless it is said below, a deep level stays put while those edges move, so its depth changes by that edge's shift.", "The formation energies and levels are from single points in our DFT code with r²SCAN, at the same k-point, on the structures that VASP relaxed: the perfect cell's and the defect's at charges of +1, 0 and −1. The elements' energies are our DFT code's too, as the chemical potentials are. The structures, the spins, the orbitals that decide which states count and the trapped electron's binding are VASP's. So are r²SCAN's own gap and band edges above.", "The level (+1/−1) is where those two charges cross, but the charge 0 may be stable between them, since the search for a trapped electron found only one that has at most a quarter of its orbital on any one atom, and whose depth this method can't give. Such a carrier can still be a small polaron that one atom shares with its neighbours. By r²SCAN or r²SCAN+rVV10, with the self-interaction taken out, most that we examined had over two thirds of their orbital on seven atoms. The charge of −1 may not be stable at all, since the state at a charge of 0 may lie lower.", "At a charge of +1, it has 1 O at 1.01 Å. At a charge of −1, it has 2 Al at 1.81 Å and 1 Ba at 2.47 Å.", "These further numbers aren't settled. A state at a charge of 0 isn't counted, since a carrier might trap itself more deeply. If it is counted, then by r²SCAN's own states, at +1, 0 and −1, the metastable (+1/0) lies 0.39 eV below the conduction-band bottom. At a charge of 0 the search for a trapped electron found one that is bound by 0.67 eV, but only 24% of it lies on its leading atom. The distortion that traps the electron costs 2.12 eV, so that its light would peak at 3.24 eV.", "H₂ is taken as no richer than at 1000 K and 1 bar, and all else is at 0 K. Steam and hydrogen's other gaseous compounds are counted only as solids at 0 K, so in a crystal that hydrogen reduces easily the true formation energy is higher. With the Fermi level less than 2.41 eV above the valence-band top its energy is below zero, so it would form until it had pushed the Fermi level back.", "The remaining notes are on the crystal's structure and ground state.", "The crystal's relaxation began in space group Pmc2_1 with 48 atoms in the primitive cell, and ended within 0.03 Å of the higher symmetry of space group Pnma.", "Another structure of this formula, one built by analogy with a form of SrAl₄O₇, in space group C2/c, lies 24 meV per atom below the crystal."]}, "run_times": {"this_property": ["Our DFT code, r²SCAN single point, 5 runs: from 20 s (97 atoms, 1 k-point, charged cell) to 61 s (96 atoms, 1 k-point) on 4 vCPUs (Intel Xeon), summing to 3.2 min.", "Our DFT code, r²SCAN single point (48 atoms, 72 k-points): 41 s on 16 vCPUs (Intel Xeon).", "Our DFT code, HSE06 single point with band energies (48 atoms, 8 k-points, bands at 1 k-point): 91 s on 32 vCPUs (AMD EPYC).", "Our DFT code, r²SCAN single point with band energies (48 atoms, 32 k-points, bands at 4 k-points): 15 s on 16 vCPUs (AMD EPYC).", "Our DFT code, r²SCAN DFPT Γ-point phonons, permittivity and Born charges with their ground state (48 atoms, 16 k-points, further k-points of its own for the field's response): 4.8 min on 16 vCPUs (Intel Xeon).", "pydefect, finite-size charge corrections, 15 runs: 2 to 3 s each on 4 vCPUs, summing to 33 s.", "Its runs, timed or not, include those on the perfect crystal, and any on an element, but not those behind its hull of competing phases."]}}